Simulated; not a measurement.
{"formula": "C14H12N2O2", "space_group": "P2_1/c", "property": "relaxed structure and formation energy", "method": {"name": "r²SCAN+rVV10", "program": "dft", "known_error": "On molecular and organic crystals with hydrogen in our tests, none with a Hubbard U, it put 14 formation energies 0.1 eV per atom below their measured enthalpies, and made volumes 5% too small, on average. Its competing phases and elements may have used any of our builds. Put on one zero, their energies agreed within 0.13 meV per atom in nine of ten, but about one magnetic run in fifty ended in another state."}, "notes": ["The hull is built from a list of measured and predicted phases of these elements, in the same method. Most of those were relaxed by a learned potential and then loosely by DFT, which in a few left the potential's cell as it was.", "The formation energy leaves out zero-point energy, which matters with so much hydrogen.", "The cohesive energy is relative to free atoms, and not to free molecules.", "An organic compound can lie far above the hull and still keep, since its bonds change only over high barriers.", "The groups are judged by their atoms' distances, and leave out bonds to metals.", "A label such as C1 counts that element's sites, in the structure's order.", "The formation energy is relative to graphite, H₂ molecules, O₂ molecules and N₂ molecules.", "Our list of phases has no other structure of this formula, so none was compared.", "In a crystal of molecules, the gap in r²SCAN+rVV10 was typically 35 to 45% narrower than by G₀W₀ in our tests."], "values": {"formation_energy_eV_per_atom": -0.095, "energy_above_hull_meV_per_atom": 241, "cohesive_energy_eV_per_atom": 5.14, "band_gap_eV": 2.13, "gap_is_direct": false, "least_direct_gap_eV": 2.15, "density_g_per_cm3": 1.46, "volume_Å3_per_atom": 9.13, "magnetic_order": "none", "covalent_groups_of_non_metals_per_formula_unit": {"C14H12N2O2": 1}, "dimensions_of_bonding": 0, "is_polar": false, "nearest_neighbours_Å": {"H–O": 1.0, "C–H": 1.08, "C–N": 1.29, "C–O": 1.35, "C–C": 1.39}, "neighbours": {"C1, C3, C6 and C7": "1 H at 1.08 to 1.09 Å and 2 C at 1.39 to 1.40 Å (C–C–C 120 to 121°)", "C2": "3 C (2 at 1.40 and 1 at 1.45 Å)", "C4": "1 O at 1.35 Å and 2 C at 1.39 and 1.40 Å", "C5": "1 H at 1.09 Å, 1 N at 1.29 Å and 1 C at 1.45 Å (N–C–C 123°)", "H1, H2, H3, H5 and H6": "1 C at 1.08 to 1.09 Å", "H4": "1 O at 1.00 Å, facing 1 N at 1.75 Å (O–H···N 162°)", "O": "1 H at 1.00 Å and 1 C at 1.35 Å", "N": "1 C at 1.29 Å and 1 N at 1.38 Å (C–N–N 114°)"}, "lowest_mixture_of_other_formulas": [{"formula": "NH3·H2O", "space_group": "Pbca", "share_of_atoms": 0.467, "formation_energy_eV_per_atom": -0.675}, {"formula": "C", "share_of_atoms": 0.45}, {"formula": "CH4", "space_group": "I-43m", "share_of_atoms": 0.083, "formation_energy_eV_per_atom": -0.258, "structure_is_from": "the Materials Project"}], "energy_above_that_mixture_meV_per_atom": 241}, "structure": {"cell": {"a": 4.791, "b": 7.96, "c": 14.719, "beta": 102.68}, "sites": [["C", "4e", 0.008, 0.2133, 0.3199], ["C", "4e", 0.0174, 0.2283, 0.4153], ["C", "4e", 0.1726, 0.6628, 0.5539], ["C", "4e", 0.1891, 0.6946, 0.7441], ["C", "4e", 0.2299, 0.1416, 0.4842], ["C", "4e", 0.3721, 0.5733, 0.6184], ["C", "4e", 0.384, 0.5894, 0.7132], ["H", "4e", 0.1615, 0.1369, 0.2948], ["H", "4e", 0.1607, 0.6504, 0.4798], ["H", "4e", 0.2464, 0.1755, 0.5572], ["H", "4e", 0.2847, 0.6151, 0.8724], ["H", "4e", 0.5226, 0.4901, 0.5957], ["H", "4e", 0.4576, 0.0202, 0.7366], ["O", "4e", 0.1817, 0.7095, 0.8349], ["N", "4e", 0.4007, 0.0303, 0.4624]], "relaxed_in": "r²SCAN+rVV10", "before_relaxation": {"source": "a measured one from the Crystallography Open Database", "space_group": "P2_1/c", "cell": {"a": 4.883, "b": 8.212, "c": 14.94, "beta": 103.73}, "sites": [["C", "4e", 0.0069, 0.21, 0.3206], ["C", "4e", 0.0256, 0.224, 0.4147], ["C", "4e", 0.1557, 0.6708, 0.5557], ["C", "4e", 0.1883, 0.7003, 0.7415], ["C", "4e", 0.2396, 0.1379, 0.4822], ["C", "4e", 0.3518, 0.5825, 0.6178], ["C", "4e", 0.3719, 0.5979, 0.7112], ["H", "4e", 0.1271, 0.1396, 0.2996], ["H", "4e", 0.1446, 0.6599, 0.493], ["H", "4e", 0.2605, 0.1634, 0.5441], ["H", "4e", 0.2788, 0.641, 0.8614], ["H", "4e", 0.4718, 0.5118, 0.5969], ["H", "4e", 0.4921, 0.04, 0.7467], ["O", "4e", 0.1866, 0.7151, 0.8321], ["N", "4e", 0.3999, 0.0295, 0.4614]]}}, "measured": ["Measured at 295 K: a = 4.883 Å, b = 8.212 Å, c = 14.940 Å and β = 103.73° (Zhu and Zhao, Acta Crystallographica E, 2009; COD 2222758). The relaxed volume is 5.9% smaller. In the measured cell, the relaxed fractional coordinates put every atom but H within 0.13 Å of its measured place, and every H within 0.31 Å. A measured place of H is often rough, above all where it was found with X-rays, which hardly see H and put it too near the atom that it is bonded to."], "notes_on_the_results": {"notes": ["DFT reaches this structure both by itself and after a learned potential has taken the relaxation's first steps. No distortion of lower symmetry was looked for, except any that an order of spins or orbitals brings, so the crystal may be unstable against one.", "Its volume ends 6% smaller than in the measured structure from which it began. The calculation leaves out thermal and zero-point expansion.", "The strongest bonds, judged by their lengths, form separate C₁₄H₁₂O₂N₂ groups, and the shortest contact between those is H–N at 1.75 Å. Between atoms other than H it is O–N at 2.72 Å.", "No moments survive from a start with parallel spins.", "The band gap is indirect, from the zone-boundary point k = (0.5, 0, 0) to Γ. The least direct gap lies at the zone-boundary point k = (0.5, 0, 0). Here k is in the reciprocal axes of the conventional cell."]}, "run_times": {"relaxation_and_ground_state": ["The learned potential PET-MAD, first guess at the structure, which DFT may not use (60 atoms): 19 s on 4 vCPUs (Intel Xeon).", "r²SCAN+rVV10 single point, 2 runs (60 atoms, 20 k-points, spin-polarised): 12 to 13 s each on 16 vCPUs (Intel Xeon).", "r²SCAN+rVV10 relaxation, 5 runs (60 atoms): from 13 s (20 k-points, 2 steps) to 63 s (20 k-points, 14 steps) on 16 vCPUs, summing to 2.2 min.", "r²SCAN+rVV10 single point with band energies, 2 runs (60 atoms, 20 k-points): 10 s (bands at 21 k-points) and 14 s (bands at 52 k-points) on 16 vCPUs (Intel Xeon).", "Together these used 49 vCPU-minutes."]}}